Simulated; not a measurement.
{"formula": "Ca3Au2As", "space_group": "P-3m1", "property": "orbital make-up of the electronic states", "method": {"name": "r²SCAN, with Löwdin's projections of the states", "program": "our DFT code", "known_error": "In our tests on 61 crystals, our DFT code and VASP agreed within 0.05 eV on a centre and 1 point on a share nine times in ten, but another choice of orbitals often changes a share by 10 to 60% of itself, and typically moves a centre by 0.1 eV, or by 0.3 for an early metal's d and 0.7 for a metal's p."}, "notes": ["Our DFT code projects the states on free atoms' orbitals, made orthogonal by Löwdin's method, and our own script averages over energy, so counts and shares are approximate.", "A shell's centre is the mean energy of the middle 80% of its filled states, over all its element's atoms, and its marks are the means around their 10% and 90% points. Its count includes its share of the bonds, so a formally empty shell has one too.", "Energies are from the Fermi level, and states are counted down to −12 eV, or −17 for As 4s and As 4p. A shell may have gaps between its marks, so its centre is a mean and needn't be a level. Weight in a distant band can pull a mark far out, and the centre too.", "Densities of states are of both spins, and are converged to about 5%, except beside narrow peaks and in dips. Those at the Fermi level are averaged over about 0.1 eV, so beside a steep edge they take in its tail.", "The empty d shell of Ca is projected on for the shares, and not for the counts.", "The d shell of Ca is wide enough to take in part of the neighbours' states, so its weight at the Fermi level can be too high.", "These states are calculated without spin–orbit coupling, which would split Au 5d."], "caution": "Some of these results are doubtful; see the notes after them.", "structure": {"cell": {"a": 5.045, "c": 6.435}, "sites": [["Ca", "1a", 0, 0, 0], ["Ca", "2d", "1/3", "2/3", 0.3437], ["Au", "2d", "1/3", "2/3", 0.8737], ["As", "1b", 0, 0, 0.5]], "relaxed_in": "r²SCAN", "starting_structure": "a calculated one from the Alexandria database"}, "values": {"filled_shells": {"Au 5d": {"electrons_per_atom": 9.9, "centre_eV": -4.92, "lower_mark_eV": -5.5, "upper_mark_eV": -4.2}, "As 4s": {"electrons_per_atom": 1.8, "centre_eV": -10.83, "lower_mark_eV": -11.0, "upper_mark_eV": -8.9}, "As 4p": {"electrons_per_atom": 4.7, "centre_eV": -2.58, "lower_mark_eV": -4.4, "upper_mark_eV": -1.7}}, "states_at_the_fermi_level_per_eV_per_atom": 0.4, "mean_states_per_eV_per_atom_in_ranges_from_the_fermi_level": {"−1.5 to 0 eV": 0.16, "−0.3 to 0 eV": 0.37, "0 to 0.3 eV": 0.45, "0 to 1.5 eV": 0.53}, "shares_at_the_fermi_level_percent": {"Ca 3d": 50, "As 4p": 5, "Au 5d": 2, "As 4s": 2, "the rest": 41}, "states_at_the_fermi_level_per_eV_per_atom_of_its_element": {"Ca 3d": 0.4, "Au 5d": 0.028, "As 4s": 0.039, "As 4p": 0.13}}, "ground_state": {"method": "r²SCAN", "program": "our DFT code", "energy_above_hull_meV_per_atom": 68, "magnetic_order": "none"}, "notes_on_the_results": {"notes": ["Within 1.5 eV of the Fermi level the density of states, per eV and atom and averaged over about 0.1 eV, is highest (0.76) at +0.40 eV. It stays above half of that from −0.13 to +1.23 eV. Within 1.5 eV of the Fermi level it is lowest (0.036) at −0.85 eV.", "The rest of the states lies in shells that aren't named, such as most elements' outer s, or in no orbital, as between the atoms. At the Fermi level it is so large that the named shells are a poor description. Most metals' empty p shells aren't projected on, so their neighbours' counts and shares take in part of that weight."]}, "run_times": {"this_property": ["Our DFT code, r²SCAN single point with density of states, 2 runs (6 atoms, 384 k-points, 2,250-point k-mesh for the density of states): 6 to 12 s each on 16 vCPUs (AMD EPYC).", "Of these, the runs added for the analysis of the shells (methods run: r²SCAN) used 3.2 vCPU-minutes.", "Of these, the runs added for the analysis of the Fermi level (methods run: r²SCAN) used 96 vCPU-seconds.", "A calculation may also rest on runs that weren't added for it."]}}